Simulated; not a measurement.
{"formula": "ThCoAs", "space_group": "P-3m1", "property": "band gap", "method": {"name": "HSE06, without phonons or spin–orbit coupling", "program": "dft", "known_error": "In our tests HSE06 closed several narrow gaps, of up to 0.3 eV, and an optical one of 0.75 eV. A zero can also be false where the real crystal has a lower symmetry."}, "notes": ["The run keeps the crystal's symmetry, so it could miss a gap that needs orbitals or charges to order.", "The remaining notes are on the crystal's structure and ground state.", "r²SCAN puts the magnetic metals Cr, Fe and Co too low in energy beside many of their compounds, so one that has been made can seem unstable, most of all where that element is among its competing phases."], "caution": "Some of these results are doubtful; see the notes after them.", "structure": {"cell": {"a": 4.08, "c": 8.075}, "sites": [["Th", "1a", 0, 0, 0], ["Th", "1b", 0, 0, 0.5], ["Co", "2d", "1/3", "2/3", 0.2363], ["As", "2d", "1/3", "2/3", 0.741]], "relaxed_in": "r²SCAN", "starting_structure": "a calculated one from the Alexandria database"}, "values": {"band_gap_eV": 0.0, "sizes_of_the_largest_moments_within_atomic_spheres_μB": {"Co": 1.42, "Th": 0.15}}, "ground_state": {"method": "r²SCAN", "program": "dft", "energy_above_hull_meV_per_atom": 156, "band_gap_eV": 0.0, "band_gap_with_spin_orbit_eV": 0.0, "magnetic_order": "antiferromagnetic", "kind_of_order_is_decided_in_this_method": false}, "notes_on_the_results": {"notes": ["The moments change markedly in HSE06: one on Co is 1.42 μB, against 0.54 μB in r²SCAN.", "The remaining notes are on the crystal's structure and ground state.", "The magnetic order is undecided, since the lowest states are too close to rank with confidence. Only some starts reach its moments, and DFT often gives such a metal moments that the real one lacks, so this one's may not be real."]}, "run_times": {"this_property": ["HSE06 single point with band energies (12 atoms, 98 k-points, bands at 6 k-points, spin-polarised): 3.0 min on 16 vCPUs (Intel Xeon).", "HSE06 single point (12 atoms, 98 k-points, spin-polarised): 1.9 min on 16 vCPUs (Intel Xeon).", "Together these used 77 vCPU-minutes."]}}